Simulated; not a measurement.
{"formula": "CaCuP", "space_group": "P-6m2", "property": "electric field gradients and quadrupole couplings", "method": {"name": "r²SCAN", "program": "dft", "known_error": "In our tests on 74 crystals, 83 quadrupole couplings of various elements lay typically 10% from the measured ones, and within 25% four times in five, though small ones can be far off."}, "notes": ["The gradients are for atoms at rest. Vzz is the tensor's principal value of largest size. A coupling is the size of eQVzz/h, for the isotope's tabulated quadrupole moment Q (Stone, IAEA, INDC(NDS)-0833, 2021)."], "caution": "Some of these results are doubtful; see the notes after them.", "structure": {"cell": {"a": 3.962, "c": 4.087}, "sites": [["Ca", "1a", 0, 0, 0], ["Cu", "1d", "1/3", "2/3", 0.5], ["P", "1f", "2/3", "1/3", 0.5]], "relaxed_in": "r²SCAN", "starting_structure": "a calculated one from the Alexandria database"}, "values": {"sites": {"Ca": {"Vzz_1e21_V_per_m2": -0.89, "asymmetry": 0.0, "isotope": "43Ca", "quadrupole_coupling_size_MHz": 0.879, "highest_NQR_line_MHz": 0.188}, "Cu": {"Vzz_1e21_V_per_m2": 10.8, "asymmetry": 0.0, "Vzz_axis": "along c", "isotope": "63Cu", "quadrupole_coupling_size_MHz": 57.4, "highest_NQR_line_MHz": 28.7}, "P": {"Vzz_1e21_V_per_m2": -1.23, "asymmetry": 0.0}}}, "ground_state": {"method": "r²SCAN", "program": "dft", "energy_above_hull_meV_per_atom": 33, "magnetic_order": "none"}, "notes_on_the_results": {"notes": ["By Löwdin's projections, Cu's d orbitals hold 9.72 electrons, and dxy + dx²−y² − (dxz + dyz)/2 − dz² is −0.03, with z along the axis of Vzz. These counts move charge from anions to cations, so they compare only between sites with like neighbours, and to about 0.03 electron. A positive imbalance makes Vzz more positive, but uneven p orbitals, which aren't counted, often outweigh it.", "At Ca and P, a coarser mesh of k-points may change the gradient by up to a quarter, or by 0.04 × 10²¹ V/m² where it is small.", "The remaining notes are on the crystal's structure and ground state.", "The crystal lies 33 meV per atom above another structure of this formula, one from the Materials Project in space group P6_3/mmc."]}, "run_times": {"this_property": ["r²SCAN single point with electric field gradients (3 atoms, 21,168 k-points): 15 s on 16 vCPUs (AMD EPYC).", "r²SCAN single point with electric field gradients (3 atoms, 8,820 k-points): 33 s on 4 vCPUs (Intel Xeon).", "r²SCAN single point (3 atoms, 4,624 k-points): 20 s on 4 vCPUs (AMD EPYC).", "Together these used 7.5 vCPU-minutes."]}}